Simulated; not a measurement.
{"formula": "K2Mn2(SO4)3", "space_group": "P2_13", "property": "refractive index and optical absorption", "method": {"name": "r²SCAN+U by independent particles, moved to HSE06's gap, without excitons, local fields, phonons or spin–orbit coupling", "program": "dft", "known_error": "We have no test on magnets, and in our tests on 54 other crystals with direct gaps over 1.2 eV, it missed the refractive index measured below the gap by 3% on average."}, "notes": ["In a magnet one shift for all transitions is crude, and those within an ion's own shell, which colour many such crystals, are missing.", "The onsets share the error of HSE06's gap. We have no test on such salts of divalent manganese, and in our tests on ten ionic halides without moments, to which it gave 4 to 6 eV, HSE06 was 1.1 to 2.6 eV narrower than the measured band gap.", "The remaining notes are on the crystal's structure and ground state.", "In our tests on oxides of divalent Mn or Ni, the gap in r²SCAN with a U was mostly too narrow, by up to 1.8 eV.", "r²SCAN+U can choose the wrong magnetic order, or give one to a crystal that really has none."], "caution": "The crystal's structure or ground state is in some doubt; see the notes after the results.", "values": {"refractive_index_at_long_wavelengths": 1.6, "electronic_permittivity": 2.56, "refractive_index_at_589_nm": 1.61, "abbe_number": 72, "onset_of_direct_absorption_at_1_per_μm_eV": 6.51, "onset_above_band_gap_eV": 0.49, "onset_of_direct_absorption_at_10_per_μm_eV": 7.68, "direct_absorption_at_589_nm_per_μm": 0, "efficiency_of_an_ideal_solar_cell_0.5_μm_thick_by_direct_absorption_percent": 0.0}, "measured": ["The measured refractive index is 1.576, on a sample made by melting (Swanson et al., NBS Monograph 25, Section 6, 1968).", "An index that is measured with visible or near-infrared light lies above its long-wavelength limit, and the more so the nearer the light is to the gap.", "Measured: refractive index 1.572 (langbeinite type, white light).", "Measured: refractive index 1.572 (at 589 nm)."], "structure": {"cell": {"a": 10.145}, "sites": [["K", "4a", 0.0519, 0.0519, 0.0519], ["K", "4a", 0.8155, 0.8155, 0.8155], ["Mn", "4a", 0.333, 0.333, 0.333], ["Mn", "4a", 0.5912, 0.5912, 0.5912], ["S", "12b", 0.0152, 0.2225, 0.3761], ["O", "12b", -0.0008, 0.0854, 0.3276], ["O", "12b", 0.0031, 0.0639, 0.7434], ["O", "12b", 0.0348, 0.8147, 0.2247], ["O", "12b", 0.0926, 0.8455, 0.7486]], "relaxed_in": "r²SCAN+U (U = 1.7 eV on Mn)", "starting_structure": "a measured one from the Crystallography Open Database"}, "ground_state": {"method": "r²SCAN+U", "program": "dft", "energy_above_hull_meV_per_atom": 0, "magnetic_order": "antiferromagnetic", "kind_of_order_is_decided_in_this_method": false}, "notes_on_the_results": {"notes": ["Every transition is moved up by 1.06 eV, which makes the least direct gap 6.01 eV, as in HSE06. That is also its band gap.", "The transition across r²SCAN+U's least direct gap, at Γ, is forbidden or nearly so: its Kane energy 2|p|²/m is under 0.01 eV. The first transition at that point whose mean Kane energy is 1 eV or more lies 2.20 eV higher.", "Direct absorption that is under 1 per μm, but can still matter in a thick piece, begins at the least direct gap of 6.01 eV.", "The polarisations' onsets lie close together: their spread, from where one reaches 1 per μm to where all do, is 0.05 eV.", "Up to 13 eV, the mean ε₂, smoothed by 0.1 eV, has peaks of 0.83 at 8.1 eV and 3.1 at 10.7 eV.", "The remaining notes are on the crystal's structure and ground state.", "The magnetic order is undecided, since the lowest states are too close to rank with confidence."]}, "run_times": {"this_property": ["HSE06 single point with band energies (76 atoms, 4 k-points, bands at 4 k-points, spin-polarised): 3.9 min on 32 vCPUs (Intel Xeon).", "r²SCAN+U single point with independent-particle optics (76 atoms, 54 k-points, 539 bands, k·p interpolation between the k-points, spin-polarised): 15 min on 16 vCPUs (Intel Xeon).", "r²SCAN+U single point with independent-particle optics (76 atoms, 54 k-points, 1 k-point for the optics, 181 empty bands, spin-polarised): 22 min on 16 vCPUs (Intel Xeon).", "Together these used 12 vCPU-hours."]}}